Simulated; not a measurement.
{"formula": "RhPS4", "space_group": "P-1", "property": "effective masses", "method": {"name": "r²SCAN+rVV10 without spin–orbit coupling or phonons, as the bare bands' conductivity masses, averaged over each edge's carriers at 300 K", "program": "The DFT code and BoltzTraP2 26.3.1", "known_error": "We have no test on the edges of a gap that may lie between d levels, whose masses depend strongly on the functional."}, "notes": ["A carrier's mass is the harmonic mean over directions.", "The distance to the next band is the least at one k-point, among the states within 0.1 eV of the edge.", "Coordinates of k are in the reciprocal axes of the conventional cell.", "The remaining notes are on the crystal's structure and ground state.", "The gap in r²SCAN+rVV10 is typically 20 to 30% too narrow, by our tests."], "values": {"electron_mass_mₑ": 1.2, "electron_masses_by_direction_mₑ": {"at 12° from [111]": 0.76, "at 15° from [1−10]": 1.0, "at 6° from [11−1]": 3.4}, "electron_density_of_states_mass_mₑ": 2.3, "effective_density_of_conduction_states_at_300_K_per_cm3": 8.9e+19, "conduction_bottom_at": "near k = (0.38, 0.39, −0.32)", "distance_to_the_next_conduction_band_eV": 0.09, "hole_mass_mₑ": 1.6, "hole_masses_by_direction_mₑ": {"along a": 0.64, "at 6° from the normal to the ac plane": 4.2, "at 11° from the normal to the ab plane": 14}, "hole_density_of_states_mass_mₑ": 4.3, "effective_density_of_valence_states_at_300_K_per_cm3": 2.2e+20, "valence_top_at": "near k = (0.44, 0.14, −0.35)", "distance_to_the_next_valence_band_eV": 0.01}, "structure": {"cell": {"a": 5.853, "b": 6.547, "c": 6.853, "alpha": 94.74, "beta": 100.21, "gamma": 89.03}, "sites": [["Rh", "2i", 0.2281, 0.3879, 0.3859], ["P", "2i", 0.2944, 0.7308, 0.7339], ["S", "2i", 0.0581, 0.7283, 0.912], ["S", "2i", 0.0698, 0.7214, 0.457], ["S", "2i", 0.4329, 0.0853, 0.2534], ["S", "2i", 0.4613, 0.4455, 0.711]], "relaxed_in": "r²SCAN+rVV10", "starting_structure": "a calculated one from the Open Quantum Materials Database"}, "ground_state": {"method": "r²SCAN+rVV10", "program": "dft", "energy_above_hull_meV_per_atom": 81, "magnetic_order": "none"}, "notes_on_the_results": {"notes": ["The remaining notes are on the crystal's structure and ground state.", "The crystal lies 81 meV per atom above another structure of this formula, one from our own calculations in space group C2/m."]}, "run_times": {"this_property": ["r²SCAN+rVV10 single point with band energies, 5 runs (12 atoms, 36 k-points): from 9 s (bands at 106 k-points) to 14 s (bands at 320 k-points) on 16 vCPUs (AMD EPYC), summing to 58 s.", "r²SCAN+rVV10 single point with band energies (12 atoms, 36 k-points, bands at 2 k-points): 8 s on 4 vCPUs (AMD EPYC).", "BoltzTraP2, band interpolation and Boltzmann transport (12 atoms, 6 bands, 613 irreducible k-points): 9 s on 4 vCPUs (AMD EPYC).", "Together these used 17 vCPU-minutes."]}}